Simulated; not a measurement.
{"formula": "Ag2BiSbTe4", "space_group": "P2/m", "property": "relaxed structure and formation energy", "method": {"name": "r²SCAN+rVV10", "program": "dft"}, "notes": ["A learned potential took the relaxation's first steps, and DFT finished it. No distortion of lower symmetry was looked for, except any that an order of spins or orbitals brings, so the crystal may be unstable against one.", "The hull is built from a list of measured and predicted phases of these elements, in the same method. Most of those were relaxed by a learned potential and then loosely by DFT, which in a few left the potential's cell as it was.", "In our tests the cohesive energies of 22 transition metals missed by 0.4 eV per atom on average, and a compound carries its elements' errors in proportion.", "Without spin–orbit coupling, which lowers free atoms of Tl, Pb, Bi and Po, the cohesive energy is too high.", "A label such as Ag1 counts that element's sites, in the structure's order.", "r²SCAN+rVV10 puts Cu's and Ag's filled d levels too high, so such a compound's gap is typically 0.6 to 1.1 eV too narrow, and can close."], "values": {"formation_energy_eV_per_atom": -0.14, "energy_above_hull_meV_per_atom": 16, "cohesive_energy_eV_per_atom": 2.85, "band_gap_eV": 0.0, "states_at_fermi_level_per_eV_per_atom": null, "unenhanced_sommerfeld_coefficient_mJ_per_K2_per_mol_of_atoms": null, "density_g_per_cm3": 7.71, "volume_Å3_per_atom": 28.46, "magnetic_order": "none", "formation_energy_with_spin_orbit_eV_per_atom": -0.112, "band_gap_with_spin_orbit_eV": 0.0, "states_at_fermi_level_with_spin_orbit_per_eV_per_atom": null, "dimensions_of_bonding": 3, "is_polar": false, "nearest_neighbours_Å": {"Ag–Te": 2.97, "Sb–Te": 3.09, "Bi–Te": 3.13}, "neighbours": {"Ag1": "6 Te (4 at 3.01 and 2 at 3.02 Å) [AgTe₆ octahedron, angles 86 to 94°]", "Ag2": "6 Te (2 at 2.97 and 4 at 2.98 Å) [AgTe₆ octahedron, angles 86 to 94°]", "Bi": "6 Te at 3.13 Å [BiTe₆ octahedron]", "Sb": "6 Te (2 at 3.09 and 4 at 3.10 Å) [SbTe₆ octahedron]", "Te1": "3 Ag (2 at 2.98 and 1 at 3.02 Å), 1 Sb at 3.09 Å and 2 Bi at 3.13 Å", "Te2": "3 Ag (1 at 2.97 and 2 at 3.01 Å), 2 Sb at 3.10 Å and 1 Bi at 3.13 Å"}, "lowest_mixture_of_other_formulas": [{"formula": "BiSb3Te6", "space_group": "Cm", "share_of_atoms": 0.417, "formation_energy_eV_per_atom": -0.167, "structure_is_from": "the Materials Project"}, {"formula": "Ag2Te", "space_group": "P2_1/c", "share_of_atoms": 0.375, "formation_energy_eV_per_atom": -0.081, "structure_is_from": "the Materials Project"}, {"formula": "Bi2Te3", "space_group": "R-3m", "share_of_atoms": 0.208, "formation_energy_eV_per_atom": -0.268, "structure_is_from": "the Materials Project"}], "energy_above_that_mixture_meV_per_atom": 16}, "structure": {"cell": {"a": 7.376, "b": 4.357, "c": 7.538, "beta": 109.93}, "sites": [["Ag", "1a", 0, 0, 0], ["Ag", "1f", 0, 0.5, 0.5], ["Bi", "1e", 0.5, 0.5, 0], ["Sb", "1g", 0.5, 0, 0.5], ["Te", "2m", 0.2339, 0, 0.7407], ["Te", "2n", 0.2363, 0.5, 0.2494]], "relaxed_in": "r²SCAN+rVV10", "before_relaxation": {"source": "a calculated one from the Alexandria database", "space_group": "P2/m", "cell": {"a": 7.445, "b": 4.394, "c": 7.599, "beta": 109.59}, "sites": [["Ag", "1a", 0, 0, 0], ["Ag", "1f", 0, 0.5, 0.5], ["Bi", "1e", 0.5, 0.5, 0], ["Sb", "1g", 0.5, 0, 0.5], ["Te", "2m", 0.2336, 0, 0.7414], ["Te", "2n", 0.2363, 0.5, 0.2506]]}}, "notes_on_the_results": {"notes": ["The values with spin–orbit coupling rest on a further run, with no atom moved. All the others leave it out. In our tests on four compounds of Pb, formation energies lay 0.12 eV per atom below measured enthalpies on average without the coupling, and 0.03 below with it. Its states at the Fermi level have no value with spin–orbit coupling, since the further runs, on their own k-points, don't agree well enough with the ground state.", "Through its 6 Te, Ag1 shares edges with 6 Ag, 4 Bi and 2 Sb, and corners with 6 Sb. Through its 6 Te, Ag2 shares edges with 6 Ag, 2 Bi and 4 Sb, and corners with 6 Bi. Through its 6 Te, Bi shares edges with 6 Ag, 2 Bi and 4 Sb, and corners with 6 Ag. Through its 6 Te, Sb shares edges with 6 Ag, 4 Bi and 2 Sb, and corners with 6 Ag.", "The formation energy is relative to fcc Ag, rhombohedral Bi, rhombohedral Sb and trigonal Te.", "Another structure of this formula, one from the Materials Project in space group I-4m2, lies 41 meV per atom above the crystal.", "No lower state came from starting with parallel spins.", "It has no gap, as the valence and conduction bands overlap, by at least 0.28 eV.", "With spin–orbit coupling it has no gap, as the valence and conduction bands overlap by at least 0.32 eV. Without it there is none, as they overlap by at least 0.28 eV. The two overlaps come from different k-points, so a change in them needn't all be the coupling's.", "No value is given for the states at the Fermi level or the Sommerfeld coefficient, since the k-mesh may be too coarse for them."], "on_the_method": {"known_error": "On compounds with a large volume per atom in our tests, it missed measured formation enthalpies by 0.06 eV per atom and volumes by 1.7% on average. Its competing phases and elements may have used any of our builds. Put on one zero, their energies agreed within 0.13 meV per atom in nine of ten, but about one magnetic run in fifty ended in another state."}}, "run_times": {"relaxation_and_ground_state": ["The learned potential PET-MAD, first guess at the structure, which DFT may not use (8 atoms): 11 s on 4 vCPUs (AMD EPYC).", "r²SCAN+rVV10 single point, 2 runs (8 atoms): 14 s (128 k-points, light settings) and 17 s (48 k-points, spin-polarised) on 4 vCPUs (AMD EPYC).", "r²SCAN+rVV10 single point, 3 runs (8 atoms): from 9 s (128 k-points, spin-polarised, light settings) to 14 s (384 k-points) on 16 vCPUs (AMD EPYC), summing to 33 s.", "r²SCAN+rVV10 relaxation (8 atoms, 168 k-points, 5 steps): 15 s on 16 vCPUs (AMD EPYC).", "r²SCAN+rVV10 single point with band energies, 3 runs (8 atoms, 224 k-points): from 10 s (bands at 34 k-points) to 16 s (bands at 297 k-points) on 16 vCPUs, summing to 39 s.", "r²SCAN+rVV10 single point with density of states (8 atoms, 80 k-points, 640-point k-mesh for the density of states): 11 s on 16 vCPUs (AMD EPYC).", "r²SCAN+rVV10+SOC single point with density of states (8 atoms, 80 k-points, 640-point k-mesh for the density of states): 31 s on 16 vCPUs (AMD EPYC).", "r²SCAN+rVV10+SOC single point with band energies (8 atoms, 80 k-points, bands at 13 k-points): 15 s on 16 vCPUs (AMD EPYC).", "Together these used 41 vCPU-minutes."]}}